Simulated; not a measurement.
{"formula": "CaC2", "space_group": "I4/mmm", "property": "relaxed structure and formation energy", "method": {"name": "r²SCAN", "program": "dft", "known_error": "On alloys and other crystals with few anions or none in our tests, it missed measured formation enthalpies by 0.05 eV per atom and volumes by 1.5% on average. Its competing phases and elements may have used one too. Put on one zero, their energies agreed within 0.13 meV per atom in nine of ten, but about one magnetic run in fifty ended in another state."}, "notes": ["A learned potential took the relaxation's first steps, and DFT finished it. No distortion of lower symmetry was looked for, except any that an order of spins or orbitals brings, so the crystal may be unstable against one.", "The hull is built from a list of measured and predicted phases of these elements, in the same method. Most of those were relaxed by a learned potential and then loosely by DFT, which in a few left the potential's cell as it was.", "The formation energy is relative to fcc Ca and graphite.", "The gap in r²SCAN is typically 20 to 30% too narrow, by our tests."], "caution": "Some of these results are doubtful; see the notes after them.", "structure": {"cell": {"a": 3.866, "c": 6.393}, "sites": [["Ca", "2a", 0, 0, 0], ["C", "4e", 0, 0, 0.4021]], "relaxed_in": "r²SCAN", "before_relaxation": {"source": "a calculated one from the Materials Project", "space_group": "I4/mmm", "cell": {"a": 3.869, "c": 6.404}, "sites": [["Ca", "2a", 0, 0, 0], ["C", "4e", 0, 0, 0.4021]]}}, "values": {"formation_energy_eV_per_atom": -0.139, "energy_above_hull_meV_per_atom": 94, "cohesive_energy_eV_per_atom": 5.91, "band_gap_eV": 1.66, "gap_is_direct": false, "least_direct_gap_eV": 2.72, "density_g_per_cm3": 2.23, "volume_Å3_per_atom": 15.93, "magnetic_order": "none", "dimensions_of_bonding": 3, "is_polar": false, "nearest_neighbours_Å": {"C–C": 1.25, "Ca–C": 2.57}, "neighbours": {"Ca": "10 C (2 at 2.57 and 8 at 2.80 Å)", "C": "1 C at 1.25 Å and 5 Ca (1 at 2.57 and 4 at 2.80 Å)"}, "shortest_distances_of_other_pairs_Å": {"Ca–Ca": 3.87}, "lowest_mixture_of_other_formulas": [{"formula": "Ca2C3", "space_group": "C2/m", "share_of_atoms": 0.833, "formation_energy_eV_per_atom": -0.28, "structure_is_from": "our own calculations"}, {"formula": "C", "share_of_atoms": 0.167}], "energy_above_that_mixture_meV_per_atom": 94}, "measured": ["The measured enthalpy of formation is −0.21 eV per atom, at 298 K, taken here to be of the form with space group I4/mmm (quoted by Li et al., Nature Communications, 2015).", "The measured heat capacity is 20.9 J/(K·mol of atoms), at 298.15 K, from a thermochemical table (quoted by the CRC Handbook of Chemistry and Physics, 2000).", "The measured standard entropy is 23.33 J/(K·mol of atoms), at 298.15 K, from a thermochemical table (quoted by the CRC Handbook of Chemistry and Physics, 2000).", "The measured highest Raman-active phonon that isn't an LO mode is 1864 cm⁻¹, at room temperature, by Raman scattering, on a powder (Konar, thesis, 2012).", "A measured enthalpy of formation is usually for about 298 K, and from the elements in their standard states. It includes zero-point motion and the heat that the compound and its elements take up from 0 K, which a calculated formation energy leaves out.", "Measured: density 2.22 g/cm³ (tetragonal, 298 K).", "Measured: density 2.22 g/cm³ (C11 tetragonal).", "Measured: density 2.22 g/cm³ (specific gravity).", "Measured: formation enthalpy -62.7 kJ/mol (298 K).", "Measured: formation enthalpy -0.207 eV/atom (C11, 298 K).", "Measured: formation enthalpy -59.8 kJ/mol, or -0.207 eV/atom (C11, 298 K).", "Measured on CaC2 (P-1): volume 16.32 Å³/atom (diffraction)."], "notes_on_the_results": {"notes": ["In a separate calculation of its elastic constants at 0 K, a strain lowered the structure's energy, so it came out mechanically unstable. These values are for it undistorted.", "Another structure of this formula, one from the Materials Project in space group C2/c, lies 4 meV per atom below the crystal, which counts as a tie, and has nearly the same volume.", "The relaxed crystal is itself among the listed phases, one from the Materials Project, and the Materials Project or the COD lists a sample in its space group.", "No moments survive from a start with parallel spins.", "The band gap is indirect, from a point near k = (0, 0, 0.92) to the zone-boundary point k = (0.5, 0.5, 0). The least direct gap lies at the zone-boundary point k = (0.5, 0.5, 0). Here k is in the reciprocal axes of the conventional cell."]}, "run_times": {"relaxation_and_ground_state": ["r²SCAN single point, 2 runs (3 atoms): 6 s (200 k-points, spin-polarised) and 6 s (800 k-points) on 4 vCPUs (AMD EPYC).", "r²SCAN relaxation (3 atoms, 200 k-points, 6 steps): 5 s on 4 vCPUs (AMD EPYC).", "r²SCAN single point with band energies, 2 runs (3 atoms, 200 k-points): 4 s (bands at 14 k-points) and 6 s (bands at 105 k-points) on 4 vCPUs (AMD EPYC).", "Together these used 1.8 vCPU-minutes."]}}